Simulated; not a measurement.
{"formula": "Ba4Mg(CN2)4F2", "space_group": "P2_1/c", "property": "a calculation that gave no result", "of": {"calculation": "a search for hops in a learned potential", "settings": {"ion": "Mg", "by": "interstitial"}}, "method": {"name": "a search for hops in a learned potential, for the crystal as relaxed in r²SCAN", "program": "UPET 0.3.1, and the DFT code"}, "notes": ["The remaining notes are on the crystal's structure and ground state.", "The gap in r²SCAN is typically 20 to 30% too narrow, by our tests."], "structure": {"cell": {"a": 8.393, "b": 8.571, "c": 8.431, "beta": 109.19}, "sites": [["Ba", "4e", 0.2571, 0.1731, 0.7578], ["Ba", "4e", 0.2884, 0.6673, 0.9124], ["Mg", "2a", 0, 0, 0], ["C", "4e", 0.0068, 0.6439, 0.1446], ["C", "4e", 0.4242, 0.0552, 0.1597], ["N", "4e", 0.0014, 0.0427, 0.2555], ["N", "4e", 0.0136, 0.7481, 0.0473], ["N", "4e", 0.2821, 0.0024, 0.0897], ["N", "4e", 0.4362, 0.6122, 0.2674], ["F", "4e", 0.3707, 0.1298, 0.4981]], "relaxed_in": "r²SCAN", "starting_structure": "a calculated one from the Materials Project"}, "ground_state": {"method": "r²SCAN", "program": "dft", "energy_above_hull_meV_per_atom": 0, "magnetic_order": "none"}, "notes_on_the_results": {"notes": ["No barrier is given for interstitial Mg, since the search in the learned potential failed to reach the saddle of a hop that may decide the barrier, and a second search, in PET-OMat, gave no sound path either. So DFT had no sound path to calculate. The search ran in the learned potential PET-MAD, in a supercell of 76 atoms that repeats every 9.7 Å, with the crystal's lattice held. The interstitial and its saddles were then relaxed again in a cell of 304 atoms (16.9 Å), whose energies are given. The potential has no notion of charge. The interstitial can rest in several forms. Form A is at (0.77, 0.10, 0.07), with 4 N at 1.95 to 2.09 Å, 2 C at 2.43 to 2.69 Å and 1 Mg at 2.66 Å. Form B, which is 0.08 eV higher, is at (0.51, 0.42, 0.15), with 2 F at 1.83 to 1.88 Å, 2 N at 2.05 to 2.11 Å and 1 C at 2.12 Å. Form C, which is 0.24 eV higher, is at (0.29, 0.46, 0.45), with 1 F at 1.93 Å and 3 N at 1.94 to 2.07 Å. Form D, which is 0.33 eV higher, is at (0.13, 0.97, 0.31), with 1 F at 1.93 Å and 4 N at 1.99 to 2.19 Å (2 atoms of Ba and N have moved up to 1.1 Å). Form E, which is 0.39 eV higher, is at (0.10, 0.28, 0.10), with 1 F at 1.97 Å and 4 N at 1.97 to 2.24 Å (1 atom of Ba has moved 1.3 Å). Form G, which is 0.16 eV lower, is at (0.29, 0.80, 0.12), with 3 N at 1.93 to 1.98 Å and 2 C at 2.60 to 2.64 Å. Form H, which is 0.61 eV higher, is at (0.64, 0.31, 0.28), with 3 N at 1.97 to 2.11 Å and 1 F at 2.01 Å. Form F is 0.65 eV higher. Energies are counted from the interstitial's lowest form. The interstitial's lowest hops are one from form B to form B, of 2.86 Å, with its saddle at 0.71 eV; one from form G to form A, of 1.72 Å, at 0.78 eV; one from form D to form H, of 2.63 Å, at 0.82 eV (1.00 in the smaller cell); one from form G to form C, in which 2 atoms move together, by 2.84 and 2.62 Å, at 0.86 eV; one from form A to form C, in which 2 atoms move together, by 2.62 and 2.32 Å, at 0.87 eV. Of 80 candidate hops, 43 were followed to a saddle. The search dropped 1 of the 80 beforehand, for lying over about 5 eV halfway or for sliding to another resting place. As the potential relaxes them, without DFT, the hops that it followed to a saddle cross the crystal along [101] at 1.22 eV, which is at best an upper limit. That figure doesn't count as a value. Halfway along, and roughly relaxed by the potential in the smaller cell, 3 hops whose saddles weren't reached lie at 0.41 eV (though its saddle is probably over 0.65), 0.51 eV and 0.86 eV. The search broke down there, so that is no result. The search was then repeated with PET-OMat as the potential. As the potential relaxes them, without DFT, the hops that it followed to a saddle cross the crystal along [101] at 0.99 eV, which is at best an upper limit. That figure doesn't count as a value. Halfway along, and roughly relaxed by the potential in the smaller cell, 2 hops whose saddles weren't reached lie at 0.74 eV and 0.83 eV. The search broke down there, so that is no result. Every barrier, place, length and energy here, but the perfect crystal's, comes from structures that the learned potential relaxed and DFT didn't. Fixed settings of the search for hops, unless a run says otherwise: BFGS relaxes the defect's forms to 0.015 eV/Å or for 150 steps, whichever comes first. Each hop is first relaxed halfway along, in up to 5 of the roomiest ways past the atoms in between. Only hops that may bear on a barrier, and a few more, get a band, by one of those ways. Another way gets one only if its middle lies below that band's top, so a lower way can be missed. A band starts with 5 to 9 images between its ends, and has springs of 1 eV/Å² and the improved tangent. FIRE moves it to 0.3 eV/Å or for 25 steps, and then, with its top image climbing and looser limits for the others, to 0.04 eV/Å or for 80 steps. A band that passes a resting place is split there. A top image that hasn't settled is then moved on its own, by BFGS. A hop is given up if its ends relax to other places, if over 0.12 eV/Å is left on its top image, or if an atom jumps over 2.2 Å between images. In a larger cell BFGS relaxes each form and saddle to 0.01 eV/Å or for 110 steps, with a saddle kept from moving along its unstable mode, or along its band if none is found. It counts as lost there if its fastest atom's distance to one of its 4 nearest neighbours changes by over 0.3 Å. Any band still running 120 minutes into the search is stopped, and so is any relaxation at 180 minutes. Fixed settings of the denser bands in PET-MAD: up to 12 hops that still have no saddle, and may decide the easiest path or the barrier that was asked for, get such bands from two starts, and keep the lower. Those have 7 to 35 images between their ends, whatever number the run has set, and springs of 5 eV/Å². FIRE moves them whole for up to 250 steps, and only then do their top images climb, by BFGS. They are given up 220 minutes into the search, and in this potential the search's other two limits on time are 180 minutes longer than usual. Within one search, any second potential only recalculates the energies, with no atom moved, and its figures aren't given here."]}, "run_times": {"this_calculation": ["The learned potential PET-MAD, relaxations and nudged elastic bands for an interstitial's hops, then single points of the smaller cell in PET-OMat (77 atoms, at least 43 paths, minima and saddles relaxed again with 305 atoms): 5.2 h on 16 vCPUs (AMD EPYC).", "The learned potential PET-OMat, relaxations and nudged elastic bands for an interstitial's hops, then single points of the smaller cell in PET-MAD (77 atoms, at least 50 paths, minima and saddles relaxed again with 305 atoms): 5.2 h on 16 vCPUs (AMD EPYC).", "Together these used 166 vCPU-hours."]}}